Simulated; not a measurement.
{"formula": "RbKIn2Te4", "space_group": "I422", "property": "spin–orbit splittings at the band edges", "method": {"name": "r²SCAN with spin–orbit coupling", "program": "dft", "known_error": "In our tests on 11 semiconductors with no atom heavier than tellurium, r²SCAN's split-off energies were typically 5% under the measured ones (in Carrier and Wei, arXiv:cond-mat/0403409), while its gaps are usually too narrow, and its spin splittings have had only one test against measurement (Sakano et al., arXiv:1205.3005)."}, "notes": ["The bands, and so the gap, were made self-consistent with spin–orbit coupling, with no atom moved.", "Coordinates of k are in the reciprocal axes of the conventional cell.", "The remaining notes are on the crystal's structure and ground state.", "The gap in r²SCAN+rVV10 is typically 20 to 30% too narrow, by our tests.", "With spin–orbit coupling a gap in r²SCAN+rVV10 is usually too narrow, so it needn't be nearer the real one than the gap without."], "values": {"r²SCAN_gap_without_the_coupling_eV": 1.38, "r²SCAN_gap_with_the_coupling_eV": 1.2, "valence_top_at": "Γ", "conduction_bottom_at": "zone-boundary point k = (1, 0, 0)", "valence_spin_splitting_meV": 0, "valence_spin_splitting_coefficient_α_eV_Å": "under 0.05", "conduction_spin_splitting_meV": 0, "conduction_spin_splitting_coefficient_α_eV_Å": "under 0.05"}, "structure": {"cell": {"a": 8.717, "c": 7.362}, "sites": [["Rb", "2a", 0, 0, 0], ["K", "2b", 0, 0, 0.5], ["In", "4c", 0, 0.5, 0], ["Te", "8j", 0.1741, 0.6741, 0.25]], "relaxed_in": "r²SCAN+rVV10", "starting_structure": "a calculated one from the Open Quantum Materials Database"}, "ground_state": {"method": "r²SCAN+rVV10", "program": "dft", "energy_above_hull_meV_per_atom": 2, "magnetic_order": "none"}, "notes_on_the_results": {"notes": ["Without the coupling, neither edge is a threefold level that lies clear of the other bands, so no split-off energy is given.", "Spins at the valence edge: the band's two branches lie within 1 meV of each other. Near Γ they have no splitting that is linear in k, or one with a coefficient under 0.05 eV Å. The fit gives about 0.028, which is too small to be resolved here.", "Spins at the conduction edge: the band's two branches lie within 1 meV of each other. Near the zone-boundary point k = (1, 0, 0) they have no splitting that is linear in k, or one with a coefficient under 0.05 eV Å. The fit gives about 0.017, which is too small to be resolved here."]}, "run_times": {"this_property": ["r²SCAN single point, 2 runs (8 atoms): 10 s (32 k-points) and 20 s (144 k-points) on 4 vCPUs (Intel Xeon).", "r²SCAN single point with band energies, 2 runs (8 atoms, 32 k-points): 12 s (bands at 12 k-points) and 23 s (bands at 37 k-points) on 4 vCPUs (Intel Xeon).", "r²SCAN+SOC single point with band energies (8 atoms, 32 k-points, with a search for the band edges over many further k-points): 17 s on 16 vCPUs (AMD EPYC).", "Together these used 8.9 vCPU-minutes."]}}